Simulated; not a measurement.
{"formula": "InGa2Te3", "space_group": "C2/m", "property": "point defect", "of": {"defect": "interstitial H"}, "method": {"name": "DD-RSH-CAM supercell at one k-point, with the atoms held where r²SCAN+rVV10 left them after a search in PBEsol, and corrected for its size", "program": "VASP 6.6.1, with our DFT code for the band gap and the permittivities, and pydefect 0.10.1 for the correction", "known_error": "Hydrogen's levels were 0.13 eV from measured ones on average in eight semiconductors."}, "notes": ["Charges from +1 to −1 were calculated, in a supercell of 48 atoms whose images lie 10.9 Å apart. There, at one mean-value k-point, away from Γ, VASP relaxed 14 defect structures with PBEsol, and then, with r²SCAN+rVV10, the best at each charge that the defect held. A relaxation stops, often at its first step in the second functional, once it is predicted to gain under 4 meV more in the first or 8 meV in the second, and that gain is counted. One that runs out of steps may have up to 50 meV left. The size correction (after Kumagai and Oba) uses a static permittivity of 8.2 to 12.7 by axis.", "Only its likeliest places were calculated, so a lower one may have been missed. Only the nearest neighbours are listed, so longer bonds may be left out.", "The remaining notes are on the crystal's structure and ground state.", "The gap in r²SCAN+rVV10 is typically 20 to 30% too narrow, by our tests."], "structure": {"cell": {"a": 17.896, "b": 4.152, "c": 10.808, "beta": 105.94}, "sites": [["In", "4i", 0.1398, 0, 0.4216], ["Ga", "4i", 0.243, 0, 0.2928], ["Ga", "4i", 0.4387, 0, 0.9159], ["Te", "4i", 0.1509, 0, 0.0534], ["Te", "4i", 0.1604, 0, 0.6903], ["Te", "4i", 0.4665, 0, 0.6842]], "relaxed_in": "r²SCAN+rVV10", "starting_structure": "a calculated one, made by putting other elements into a structure from the Materials Project or the Crystallography Open Database and relaxing it with the learned potential PET-OMat"}, "values": {"host_band_gap_eV": 1.81, "stable_charges": [1, -1], "transition_levels": [{"charges": "+1/-1", "above_valence_band_eV": 1.13, "below_conduction_band_eV": 0.68}]}, "ground_state": {"method": "r²SCAN+rVV10", "program": "our DFT code", "energy_above_hull_meV_per_atom": 18, "magnetic_order": "none"}, "notes_on_the_results": {"notes": ["VASP then ran DD-RSH-CAM on three of the defect's structures and on the perfect cell, with the atoms held. Those are the states that were stable in r²SCAN or might become so, and the hybrid hasn't tested any other charge. The valence-band top is the perfect cell's highest level, moved by r²SCAN's step from its k-point to the true top, and the gap of 1.8 eV is DD-RSH-CAM's by our DFT code. These values leave out spin–orbit coupling, which narrows the ground state's gap by 0.06 eV. DD-RSH-CAM's share of exact exchange falls from 100% at short range to 11% at long range, which is the inverse of the crystal's electronic permittivity, and is half way between at 0.4 Å.", "As the Fermi level rises through the gap, the defect's charge goes from +1 to −1. (+1/−1) lies 1.13 eV above the valence-band top and 0.68 eV below the conduction-band bottom. It takes more than one electron at once (negative U), and there the charge 0 lies 0.53 eV higher.", "Counting from the valence-band top, the study from r²SCAN+rVV10's energies, in HSE06's gap of 1.6 eV, has (+1/−1) at 0.92 eV. That puts (+1/−1) 0.70 eV below HSE06's conduction-band bottom.", "At a charge of +1, it has 2 Ga at 1.65 Å. At a charge of −1, it has 1 Ga at 1.91 Å and 2 In at 2.15 Å."]}, "run_times": {"this_property": ["Our DFT code, r²SCAN DFPT permittivity and Born charges with their ground state (12 atoms, 60 k-points, further k-points of its own for the field's response): 93 s on 16 vCPUs (AMD EPYC).", "Our DFT code, RPA@r²SCAN dielectric matrix at one q-point with its ground state (12 atoms, 3 k-points, 1,610 empty bands, 150 eV screening cutoff): 1.7 min on 16 vCPUs (Intel Xeon).", "Our DFT code, DD-RSH-CAM single point (12 atoms, 60 k-points): 2.8 min on 32 vCPUs (Intel Xeon).", "Our DFT code, DD-RSH-CAM's screened stand-in single point with band energies (12 atoms, 60 k-points, bands at 6 k-points): 4.7 min on 32 vCPUs (Intel Xeon).", "Our DFT code, r²SCAN single point, 2 runs (12 atoms): 10 s (24 k-points) and 35 s (120 k-points) on 4 vCPUs (Intel Xeon).", "Our DFT code, r²SCAN single point with band energies, 4 runs (12 atoms, 24 k-points): from 15 s (bands at 12 k-points) to 30 s (bands at 41 k-points) on 4 vCPUs (Intel Xeon), summing to 86 s.", "Our DFT code, HSE06 single point with band energies (12 atoms, 60 k-points, bands at 6 k-points): 4.6 min on 32 vCPUs (Intel Xeon).", "Our DFT code, r²SCAN single point with band energies (12 atoms, 60 k-points, bands at 4 k-points): 15 s on 4 vCPUs (Intel Xeon 6975P-C).", "Our DFT code, r²SCAN DFPT Γ-point phonons, permittivity and Born charges with their ground state (12 atoms, 60 k-points, further k-points of its own for the field's response): 2.4 min on 16 vCPUs (AMD EPYC).", "pydefect, finite-size charge corrections, 16 runs: 2 s each on 4 vCPUs, summing to 32 s.", "Its runs, timed or not, include those on the perfect crystal, and the semilocal search for the defect's structures."]}}